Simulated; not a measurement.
{"formula": "Sr3Pd2Al2", "space_group": "Pbcm", "property": "orbital make-up of the electronic states", "method": {"name": "r²SCAN, with Löwdin's projections of the states", "program": "our DFT code", "known_error": "In our tests on 61 crystals, our DFT code and VASP agreed within 0.05 eV on a centre and 1 point on a share nine times in ten, but another choice of orbitals often changes a share by 10 to 60% of itself, and typically moves a centre by 0.1 eV, or by 0.3 for an early metal's d and 0.7 for a metal's p."}, "notes": ["Our DFT code projects the states on free atoms' orbitals, made orthogonal by Löwdin's method, and our own script averages over energy, so counts and shares are approximate.", "A shell's centre is the mean energy of the middle 80% of its filled states, over all its element's atoms, and its marks are the means around their 10% and 90% points. Its count includes its share of the bonds, so a formally empty shell has one too.", "Energies are from the Fermi level, and states are counted down to −12 eV, or −17 for Al 3p. A shell may have gaps between its marks, so its centre is a mean and needn't be a level. Weight in a distant band can pull a mark far out, and the centre too.", "Densities of states are of both spins, and are converged to about 5%, except beside narrow peaks and in dips. Those at the Fermi level are averaged over about 0.1 eV, so beside a steep edge they take in its tail.", "The rest of the states lies in shells that aren't named, such as most elements' outer s, or in no orbital, as between the atoms. Most metals' empty p shells aren't projected on, so their neighbours' counts and shares take in part of that weight.", "The empty d shell of Sr is projected on for the shares, and not for the counts.", "The d shell of Sr is wide enough to take in part of the neighbours' states, so its weight at the Fermi level can be too high."], "structure": {"cell": {"a": 6.238, "b": 8.388, "c": 14.19}, "sites": [["Sr", "4d", 0.1454, 0.232, 0.25], ["Sr", "8e", 0.3581, 0.6069, 0.5976], ["Pd", "8e", 0.1263, 0.5273, 0.09], ["Al", "4c", 0.1046, 0.25, 0], ["Al", "4d", 0.3229, 0.5835, 0.25]], "relaxed_in": "r²SCAN", "starting_structure": "a calculated one from the Alexandria database"}, "values": {"filled_shells": {"Pd 4d": {"electrons_per_atom": 9.5, "centre_eV": -3.1, "lower_mark_eV": -3.9, "upper_mark_eV": -2.5}, "Al 3p": {"electrons_per_atom": 2.8, "centre_eV": -1.6, "lower_mark_eV": -3.7, "upper_mark_eV": -0.2}}, "states_at_the_fermi_level_per_eV_per_atom": 0.6, "mean_states_per_eV_per_atom_in_ranges_from_the_fermi_level": {"−1.5 to 0 eV": 0.51, "−0.3 to 0 eV": 0.66, "0 to 0.3 eV": 0.46, "0 to 1.5 eV": 0.63}, "shares_at_the_fermi_level_percent": {"Al 3p": 50, "Sr 4d": 32, "Pd 4d": 7, "the rest": 11}, "states_at_the_fermi_level_per_eV_per_atom_of_its_element": {"Sr 4d": 0.45, "Pd 4d": 0.15, "Al 3p": 1.04}}, "ground_state": {"method": "r²SCAN", "program": "our DFT code", "energy_above_hull_meV_per_atom": 31, "magnetic_order": "none"}, "notes_on_the_results": {"notes": ["Within 1.5 eV of the Fermi level the density of states, per eV and atom and averaged over about 0.1 eV, is highest (0.93) at +1.10 eV. Within 1.5 eV of the Fermi level it is lowest (0.36) at the lower end of that range."]}, "run_times": {"this_property": ["Our DFT code, r²SCAN single point with density of states, 2 runs (28 atoms, 90 k-points, 440-point k-mesh for the density of states): 2.0 to 3.3 min each on 16 vCPUs (Intel Xeon).", "Of these, the runs added for the analysis of the shells (methods run: r²SCAN) used 31 vCPU-minutes.", "Of these, the runs added for the analysis of the Fermi level (methods run: r²SCAN) used 52 vCPU-minutes.", "A calculation may also rest on runs that weren't added for it."]}}